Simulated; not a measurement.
{"formula": "TlFeHfS3", "space_group": "Cmcm", "property": "orbital make-up of the electronic states", "method": {"name": "r²SCAN, with Löwdin's projections of the states", "program": "our DFT code", "known_error": "In our tests on 61 crystals, our DFT code and VASP agreed within 0.05 eV on a centre and 1 point on a share nine times in ten, but another choice of orbitals often changes a share by 10 to 60% of itself, and typically moves a centre by 0.1 eV, or by 0.3 for an early metal's d and 0.7 for a metal's p."}, "notes": ["Our DFT code projects the states on free atoms' orbitals, made orthogonal by Löwdin's method, and our own script averages over energy, so counts and shares are approximate.", "A shell's centre is the mean energy of the middle 80% of its filled states, over all its element's atoms, and its marks are the means around their 10% and 90% points. Its count includes its share of the bonds, so a formally empty shell has one too.", "Energies are from the Fermi level, and states are counted down to −12 eV, or −17 for Tl 6s, Tl 6p, Hf 5d and S 3p. A shell may have gaps between its marks, so its centre is a mean and needn't be a level. Weight in a distant band can pull a mark far out, and the centre too.", "Densities of states are of both spins, and are converged to about 5%, except beside narrow peaks and in dips. Those at the Fermi level are averaged over about 0.1 eV, so beside a steep edge they take in its tail.", "The rest of the states lies in shells that aren't named, such as most elements' outer s, or in no orbital, as between the atoms. Most metals' empty p shells aren't projected on, so their neighbours' counts and shares take in part of that weight.", "These states are calculated without spin–orbit coupling, which would split Hf 5d and Tl 6p.", "The remaining notes are on the crystal's structure and ground state.", "Without a U, r²SCAN can turn an insulating sulfide or selenide with moments into a metal, as r²SCAN did GaV₄S₈ in our tests, though most such metals had no gap in HSE06 either.", "r²SCAN can give a metal moments that are too large, or that the real one lacks, and can choose the wrong order.", "r²SCAN puts the magnetic metals Cr, Fe and Co too low in energy beside many of their compounds, so this crystal's energy above the hull may be too high."], "caution": "The crystal's structure or ground state is in some doubt; see the notes after the results.", "structure": {"cell": {"a": 3.702, "b": 14.403, "c": 9.713}, "sites": [["Tl", "4c", 0, 0.2563, 0.25], ["Fe", "4c", 0, 0.5355, 0.25], ["Hf", "4a", 0, 0, 0], ["S", "4c", 0, 0.9373, 0.25], ["S", "8f", 0, 0.3801, 0.5498]], "relaxed_in": "r²SCAN", "starting_structure": "a calculated one from the Alexandria database"}, "values": {"filled_shells": {"Tl 6s": {"electrons_per_atom": 1.9, "centre_eV": -5.61, "lower_mark_eV": -7.4, "upper_mark_eV": -3.0}, "Tl 6p": {"electrons_per_atom": 0.9, "centre_eV": null, "lower_mark_eV": null, "upper_mark_eV": -2.2}, "Fe 3d": {"electrons_per_atom": 6.6, "centre_eV": -2.73, "lower_mark_eV": -5.1, "upper_mark_eV": -0.5}, "Hf 5d": {"electrons_per_atom": 2.9, "centre_eV": null, "lower_mark_eV": null, "upper_mark_eV": -0.9}, "S 3p": {"electrons_per_atom": 4.7, "centre_eV": -4.25, "lower_mark_eV": -6.3, "upper_mark_eV": -2.0}}, "states_at_the_fermi_level_per_eV_per_atom": 0.21, "mean_states_per_eV_per_atom_in_ranges_from_the_fermi_level": {"−1.5 to 0 eV": 0.37, "−0.3 to 0 eV": 0.39, "0 to 0.3 eV": 0.18, "0 to 1.5 eV": 0.39}, "shares_at_the_fermi_level_percent": {"Fe 3d": 73, "Hf 5d": 10, "S 3p": 9, "Tl 6p": 3, "the rest": 4}, "states_at_the_fermi_level_per_eV_per_atom_of_its_element": {"Tl 6s": 0.004, "Tl 6p": 0.038, "Fe 3d": 0.92, "Hf 5d": 0.13, "S 3p": 0.039}}, "ground_state": {"method": "r²SCAN", "program": "our DFT code", "energy_above_hull_meV_per_atom": 35, "magnetic_order": "antiferromagnetic", "kind_of_order_is_decided_in_this_method": false}, "notes_on_the_results": {"notes": ["Part of Tl 6p lies far down, among the s bands, which pull its lower mark down to −14.2 eV, and can pull its centre too, which comes out at −6.57 eV, so neither is given as a value.", "Part of Hf 5d lies far down, among the s bands, which pull its lower mark down to −12.0 eV, and can pull its centre too, which comes out at −4.60 eV, so neither is given as a value.", "Within 1.5 eV of the Fermi level the density of states, per eV and atom and averaged over about 0.1 eV, is highest (0.78) at the upper end of that range. Within 1.5 eV of the Fermi level it is lowest (0.16) at −0.60 eV.", "The remaining notes are on the crystal's structure and ground state.", "The magnetic order is undecided, since the lowest states are too close to rank with confidence."]}, "run_times": {"this_property": ["Our DFT code, r²SCAN single point with density of states (24 atoms, 120 k-points, 630-point k-mesh for the density of states, spin-polarised): 3.6 min on 16 vCPUs (AMD EPYC)."]}}